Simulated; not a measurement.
{"formula": "SrMgO2", "space_group": "Pnma", "property": "barrier to an ion's migration", "of": {"ion": "O", "charge": -2, "mechanism": "interstitial", "path": "the easiest"}, "method": {"name": "a search for hops in the learned potential PET-MAD, which gave no path to be calculated in r²SCAN", "program": "UPET 0.3.1 and ASE 3.30", "known_error": "For insulators' own interstitials we have compared only four barriers with measurements, and plain r²SCAN was 0.2 to 0.4 eV too low for F in three fluorites, and 0.06 for Ag in AgBr."}, "notes": ["Within one search, any second potential only recalculates the energies, with no atom moved, and its figures aren't given here.", "The remaining notes are on the crystal's structure and ground state.", "The gap in r²SCAN is typically 20 to 30% too narrow, by our tests."], "caution": "The crystal's structure or ground state is in some doubt; see the notes after the results.", "structure": {"cell": {"a": 5.828, "b": 3.35, "c": 11.313}, "sites": [["Sr", "4c", 0.1723, 0.25, 0.1309], ["Mg", "4c", 0.3152, 0.25, 0.8685], ["O", "4c", 0.0712, 0.25, 0.7435], ["O", "4c", 0.25, 0.25, 0.4585]], "relaxed_in": "r²SCAN", "starting_structure": "a calculated one from the Open Quantum Materials Database"}, "values": {"barrier_eV": null}, "ground_state": {"method": "r²SCAN", "program": "dft", "energy_above_hull_meV_per_atom": 104, "magnetic_order": "none"}, "notes_on_the_results": {"notes": ["No barrier is given, since in the learned potential PET-MAD the atoms round the interstitial rearrange too far for it to be followed from site to site, which can be a sign that the crystal itself is unstable. That rests on structures that the potential relaxed and DFT didn't.", "The remaining notes are on the crystal's structure and ground state.", "Started from a learned potential's guess instead, DFT relaxes the crystal into another form, with space group Pnma and 13.22 Å³ per atom, which is 17 meV per atom lower, and which the energy above the hull doesn't count."]}, "run_times": {"this_property": ["The learned potential PET-MAD, relaxations and nudged elastic bands for an interstitial's hops, unfinished (65 atoms): 1.7 min on 16 vCPUs (AMD EPYC)."]}}